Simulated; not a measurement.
{"property": "core-level binding energies and their shifts (XPS)", "surface": "Ir(111), with a quarter layer of O in fcc hollows (2×2)", "species": "Ir(EtCp)(cod) ((1,5-cyclooctadiene)(ethylcyclopentadienyl)iridium), adsorbed whole. 1 of its C is bonded to 1 Ir of the surface.", "structure_from": "r²SCAN+rVV10 in our DFT code relaxed it, after a search with a learned potential. It's the lowest structure found in which the adsorbate stays whole, and its reactions, which may lead lower, weren't searched for. In that functional it lies at -1.82 eV from the clean slab and the free adsorbate.", "slab": "The slab was cut from the bulk crystal, with 4 atomic layers. The lowest 2 are held at the bulk's places. Here its cell has 65 Ir, 4 O, 15 C and 21 H in all, on 1.02 nm², which makes 0.98 of the added species per nm².", "definition": "A binding energy is the energy that takes one electron out of that atom's core shell, with the other electrons relaxed and the nuclei held, as in the main line of an X-ray photoelectron spectrum (XPS). It counts from the Fermi level. For a shift from a gas, the clean face's work function is added. A shift is this line less the other, so that a positive one is a higher binding energy. Its initial-state part is the change in the depth of the shell's Kohn–Sham level without a hole, and its final-state part is the rest, which is negative where the hole is better screened. Satellites, multiplets and vibrations are left out.", "method": "Plane-wave PAW DFT in VASP 6.6.1, in r²SCAN, RPBE and PBEsol, all on that one structure, with a cutoff of 450 eV, real-space projectors, Gaussian smearing of 0.15 eV, a shifted 3×3 mesh, and the Coulomb kernel cut off across the vacuum. The PAW files are Ir, O, C and H. Each energy is the difference of two self-consistent total energies, with and without the hole (ΔSCF). The hole is spherical and has no spin, and the rest of the core is frozen. The runs have no spin. The electron goes to the Fermi level. Our own classical correction, for a charge and its mirror image with the calculated dipole, takes out the repulsion of the hole's periodic images. Charges are Bader's, from critic2, and count the hole's own. They're only a rough guide to a shift, since a hole makes its atom's basin swell, and the border between two atoms of one element moves easily. So a species' gain of Bader electrons overstates what the hole draws from the slab, most of all where its atom is bonded to the surface. A bond here is a distance within about 0.4 Å of the sum of two covalent radii.", "scale": "The calculation gives only differences, so each functional is made to match one measured line of each element, which no shift depends on: Ir 4f7/2 at 60.8 eV from the Fermi level in iridium (as given by the X-Ray Data Booklet); C 1s at 290.84 eV in CH4 gas (as given by Wang and Chong, 2025).", "known_errors": "Our lab check was on faces of metals, clean and with atoms or small molecules. r²SCAN missed 19 measured shifts of the substrate's own top atoms by 0.07 eV on average, or 20% of their mean size (RPBE by 0.06 eV and PBEsol by 0.06 eV), and by 0.1 at most, and had the right sign in 15 of the 15 of 0.2 eV or more. It missed 34 binding energies by 0.20 eV on average, or 0.05% (RPBE by 0.26 eV and PBEsol by 0.27 eV), and by 0.7 at most. In a change of those from one species or surface to another it missed by 0.29 eV, or 23% of the changes' mean size. That met our own marks. It had no case like this one, with such a species on this sort of substrate, so these values' errors may be larger. A transition metal's own line in a compound is less sure: r²SCAN missed 6 measured shifts of Ti, Cr, Fe and Co between gases by 0.45 eV on average, or 18% (HSE06 by 0.30 eV). On the molecules by which we chose the PAW files, r²SCAN's shifts differed on average from those of all-electron PySCF, whose whole core relaxes, by 0.05 eV for C (1%; 10 molecules; 0.03 eV in the final-state part alone). No all-electron calculation has tested the frozen core of Ir. In tests on Al, Cu or Ru, a line moved by 0.02 eV on average and 0.07 at most with the holes twice as far apart, at the same coverage (6 holes, in PBEsol); by 0.01 eV on average and 0.02 at most with a finer k-mesh (6 holes, in PBEsol); by 0.04 eV on average and 0.14 at most with a cutoff of 600 eV and exact projectors (6 holes, in r²SCAN). At the top of a tall species the holes' distance moved one by 0.11 eV. No thicker slab of a metal was tested. No shift of a surface species from a free molecule was checked against measurements, and such a one also has the error of the face's vacuum level. The lines are for this coverage, and include the field of the species in the other cells. In three PBEsol tests outside metals, a quarter of the coverage moved a line by 0.14 to 0.37 eV, or 14 to 27% of the species' change to the vacuum level. A line also depends on its structure: bonds 0.02 Å shorter moved one molecule's Hf 4f by 0.22 eV.", "substrate": {"about": "Its own lines are of a hole in a supercell of 64 atoms of the bulk crystal, at the slab's calculated lattice. The scales' crystals have lattices of their own, so even a pure metal's line can differ a little from the one that sets its scale.", "binding_energy_eV": {"Ir 4f7/2": {"r²SCAN": 60.81, "RPBE": 60.81, "PBEsol": 60.81}}, "clean_face's_work_function_eV": {"r²SCAN": 5.71, "RPBE": 5.47, "PBEsol": 5.73}, "work_function_with_the_species_in_r²SCAN_eV": 3.83}, "lines": [{"line": "Ir 4f7/2", "atom": "Ir1", "which_is": "Ir in Ir(EtCp)(cod), bonded to 9 C", "atoms_like_it_with_itself": 1, "bond_lengths_ang": {"C": "2.11 to 2.37"}, "height_over_the_clean_face's_outermost_heavy_atom_ang": 2.9, "binding_energy_eV": {"r²SCAN": 61.59, "RPBE": 61.6, "PBEsol": 61.46}, "shifts": [{"from": "the substrate's own line", "eV": {"r²SCAN": 0.78, "RPBE": 0.79, "PBEsol": 0.65}, "initial-state_part_in_r²SCAN_eV": -0.69, "final-state_part_in_r²SCAN_eV": 1.47}, {"from": "free Ir(EtCp)(cod)'s Ir bonded to 9 C", "eV": {"r²SCAN": 0.76, "RPBE": 0.66, "PBEsol": 0.75}, "initial-state_part_in_r²SCAN_eV": 2.32, "final-state_part_in_r²SCAN_eV": -1.56}], "in_r²SCAN": {"bader_charge_without_and_with_the_hole_e": [0.55, 0.42], "species'_gain_of_bader_electrons_with_the_hole": 0.57, "correction_for_the_hole's_images_already_included_eV": -0.11}}, {"line": "C 1s", "atom": "C2", "which_is": "C in Ir(EtCp)(cod), bonded to H, 2 C and Ir, and to Ir of the surface", "atoms_like_it_with_itself": 1, "bond_lengths_ang": {"H": [1.19], "C": [1.48, 1.48], "Ir": [2.24], "surface Ir": [2.13]}, "height_over_the_clean_face's_outermost_heavy_atom_ang": 1.0, "binding_energy_eV": {"r²SCAN": 284.79, "RPBE": 284.88, "PBEsol": 284.95}, "shifts": [{"from": "free Ir(EtCp)(cod)'s C bonded to H, 2 C and Ir (the one at 289.93 eV in r²SCAN, 1.43, 1.43 and 2.24 Å from its heavy neighbours)", "eV": {"r²SCAN": 0.57, "RPBE": 0.5, "PBEsol": 0.65}, "initial-state_part_in_r²SCAN_eV": 2.5, "final-state_part_in_r²SCAN_eV": -1.93}], "in_r²SCAN": {"bader_charge_without_and_with_the_hole_e": [-0.2, -1.07], "species'_gain_of_bader_electrons_with_the_hole": 0.63, "correction_for_the_hole's_images_already_included_eV": -0.05}}, {"line": "C 1s", "atom": "C3", "which_is": "C in Ir(EtCp)(cod), bonded to H, 2 C and Ir", "atoms_like_it_with_itself": 7, "bond_lengths_ang": {"H": [1.09], "C": [1.43, 1.51], "Ir": [2.13]}, "height_over_the_clean_face's_outermost_heavy_atom_ang": 4.2, "doubt": "With a hole in every cell the work function is under 2 eV, so the species probably draws too many electrons. In one such test, putting the holes twice as far apart cut those by 30%, and the line by 0.11 eV. The hole draws much of an electron from the slab, although it lies over 4 Å above the surface. That state may be weak in a spectrum, whose main line would then lie higher.", "binding_energy_eV": {"r²SCAN": 284.58, "RPBE": 284.67, "PBEsol": 284.66}, "shifts": [{"from": "free Ir(EtCp)(cod)'s C bonded to H, 2 C and Ir (the one at 289.34 eV in r²SCAN, 1.44, 1.51 and 2.10 Å from its heavy neighbours)", "eV": {"RPBE": 0.84, "PBEsol": 0.89}, "initial-state_part_in_r²SCAN_eV": 2.23, "final-state_part_in_r²SCAN_eV": -1.28}], "in_r²SCAN": {"bader_charge_without_and_with_the_hole_e": [-0.09, -1.14], "species'_gain_of_bader_electrons_with_the_hole": 0.55, "range_of_the_like_atoms'_initial-state_shifts_from_this_one_eV": [-0.26, 0.6], "correction_for_the_hole's_images_already_included_eV": -0.19}}, {"line": "C 1s", "atom": "C4", "which_is": "C in Ir(EtCp)(cod), bonded to 3 C and Ir", "atoms_like_it_with_itself": 1, "bond_lengths_ang": {"C": [1.41, 1.42, 1.49], "Ir": [2.37]}, "height_over_the_clean_face's_outermost_heavy_atom_ang": 2.9, "binding_energy_eV": {"r²SCAN": 285.04, "RPBE": 285.05, "PBEsol": 285.14}, "shifts": [{"from": "free Ir(EtCp)(cod)'s C bonded to 3 C and Ir", "eV": {"r²SCAN": 0.57, "RPBE": 0.43, "PBEsol": 0.55}, "initial-state_part_in_r²SCAN_eV": 2.17, "final-state_part_in_r²SCAN_eV": -1.6}], "in_r²SCAN": {"bader_charge_without_and_with_the_hole_e": [-0.08, -1.21], "species'_gain_of_bader_electrons_with_the_hole": 0.64, "correction_for_the_hole's_images_already_included_eV": -0.07}}, {"line": "C 1s", "atom": "C5", "which_is": "C in Ir(EtCp)(cod), bonded to 2 H and 2 C", "atoms_like_it_with_itself": 5, "bond_lengths_ang": {"H": [1.09, 1.09], "C": [1.52, 1.53]}, "height_over_the_clean_face's_outermost_heavy_atom_ang": 5.5, "doubt": "With a hole in every cell the work function is under 2 eV, so the species probably draws too many electrons. In one such test, putting the holes twice as far apart cut those by 30%, and the line by 0.11 eV. The hole draws much of an electron from the slab, although it lies over 4 Å above the surface. That state may be weak in a spectrum, whose main line would then lie higher.", "binding_energy_eV": {"r²SCAN": 285.42, "RPBE": 285.47, "PBEsol": 285.39}, "shifts": [{"from": "free Ir(EtCp)(cod)'s C bonded to 2 H and 2 C (the one at 289.82 eV in r²SCAN, 1.53 and 1.53 Å from its heavy neighbours)", "eV": {"RPBE": 1.17, "PBEsol": 1.23}, "initial-state_part_in_r²SCAN_eV": 2.07, "final-state_part_in_r²SCAN_eV": -0.76}], "in_r²SCAN": {"bader_charge_without_and_with_the_hole_e": [0.03, -1.07], "species'_gain_of_bader_electrons_with_the_hole": 0.56, "range_of_the_like_atoms'_initial-state_shifts_from_this_one_eV": [-0.32, 0.42], "correction_for_the_hole's_images_already_included_eV": -0.25}}, {"line": "C 1s", "atom": "C6", "which_is": "C in Ir(EtCp)(cod), bonded to 3 H and C", "atoms_like_it_with_itself": 1, "bond_lengths_ang": {"H": [1.09, 1.09, 1.09], "C": [1.54]}, "height_over_the_clean_face's_outermost_heavy_atom_ang": 3.1, "doubt": "With a hole in every cell the work function is under 2 eV, so the species probably draws too many electrons. In one such test, putting the holes twice as far apart cut those by 30%, and the line by 0.11 eV.", "binding_energy_eV": {"r²SCAN": 284.94, "RPBE": 285.07, "PBEsol": 284.9}, "shifts": [{"from": "free Ir(EtCp)(cod)'s C bonded to 3 H and C", "eV": {"r²SCAN": 0.29, "RPBE": 0.23, "PBEsol": 0.26}, "initial-state_part_in_r²SCAN_eV": 1.63, "final-state_part_in_r²SCAN_eV": -1.34}], "in_r²SCAN": {"bader_charge_without_and_with_the_hole_e": [-0.03, -1.09], "species'_gain_of_bader_electrons_with_the_hole": 0.4, "correction_for_the_hole's_images_already_included_eV": -0.17}}, {"line": "Ir 4f7/2", "atom": "Ir7", "which_is": "surface Ir bonded to 9 Ir, and to C of the species", "atoms_like_it_with_itself": 1, "bond_lengths_ang": {"Ir": "2.72 to 2.76", "species C": [2.13]}, "height_over_the_clean_face's_outermost_heavy_atom_ang": -1.2, "binding_energy_eV": {"r²SCAN": 60.46, "RPBE": 60.47, "PBEsol": 60.53}, "shifts": [{"from": "the substrate's own line", "eV": {"r²SCAN": -0.35, "RPBE": -0.34, "PBEsol": -0.28}, "initial-state_part_in_r²SCAN_eV": -0.5, "final-state_part_in_r²SCAN_eV": 0.15}], "in_r²SCAN": {"bader_charge_without_and_with_the_hole_e": [0.07, -0.1], "correction_for_the_hole's_images_already_included_eV": 0.0}}], "agreement_of_the_functionals": {"shifts_whose_sign_they_agree_on": 8, "shifts_whose_sign_they_disagree_on": 0, "their_mean_span": "0.11 eV, or 16% of the shifts' mean size"}, "clean_face's_top_atoms'_binding_energies_in_r²SCAN_eV": ["Ir bonded to O and 9 Ir, 1.2 Å deep: 60.71", "Ir bonded to 9 Ir, 1.3 Å deep: 60.08", "Ir bonded to 12 Ir, 3.4 Å deep: 60.88"], "structure": {"about": "In Å, with z along the outward normal. The atoms with lines are numbered, and the rest of the species and the slab's nearest atoms follow.", "cell_ang": [[10.844, 0.0, 0.0], [-5.422, 9.391, 0.0], [0.0, 0.0, 25.0]], "atoms": ["Ir1 0.00 0.00 0.00", "C2 -1.01 0.44 -1.95", "C3 0.17 -1.71 1.25", "C4 -1.72 1.64 -0.02", "C5 1.75 -0.23 2.55", "C6 -3.05 3.71 0.17", "Ir7 -0.96 0.38 -4.07", "C -0.87 1.67 -1.15", "C -2.02 2.80 0.86", "C -2.30 0.34 0.02", "C -1.86 -0.41 -1.09", "H -0.27 2.52 -1.45", "H -2.40 2.45 1.82", "H -1.10 3.36 1.05", "H -2.66 4.09 -0.78", "H -3.29 4.56 0.81", "H -3.97 3.16 -0.05", "H -2.98 -0.01 0.79", "H -2.15 -1.43 -1.33", "H 0.06 -0.07 -2.02", "C 2.47 -1.83 0.05", "C 2.98 -0.42 -0.27", "C 2.00 0.66 0.13", "C 1.39 0.74 1.43", "C 0.76 -1.39 2.61", "C 0.95 -1.90 0.07", "H 2.84 -2.52 -0.71", "H 2.86 -2.19 1.00", "H 3.96 -0.24 0.19", "H 3.14 -0.33 -1.35", "H 2.12 1.59 -0.42", "H 1.08 1.73 1.75", "H 1.76 0.31 3.50", "H 2.77 -0.59 2.40", "H -0.07 -1.12 3.27", "H 1.22 -2.29 3.05", "H -0.78 -2.23 1.29", "H 0.51 -2.52 -0.70", "O -0.95 -2.76 -2.89", "O 1.76 1.94 -2.89", "Ir -3.68 0.30 -4.12", "Ir -2.26 2.77 -4.12", "O 4.47 -2.76 -2.88", "Ir -2.36 -1.96 -4.13", "Ir 0.36 2.76 -4.14", "Ir -2.29 1.14 -6.34", "Ir 0.47 -1.96 -4.12", "Ir 1.78 0.31 -4.13", "Ir -0.94 -1.19 -6.34", "Ir 0.40 1.14 -6.35", "O -3.66 1.93 -2.89", "Ir 3.07 -1.95 -4.11", "Ir 4.47 0.37 -4.18"]}, "run_times": ["the ground state of a slab in VASP, in PBEsol and then RPBE and then r²SCAN (105 atoms): 3,499 s on 16 vCPUs (Intel Xeon).", "a core hole of a slab in VASP, in PBEsol and then RPBE and then r²SCAN, 7 runs (105 atoms): 2,938 to 4,014 s each on 16 vCPUs (AMD EPYC, Intel Xeon)."]}